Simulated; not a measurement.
{"formula": "CrRh2O6", "space_group": "P-31m", "property": "magnetic ground state among collinear orders", "method": {"name": "r²SCAN", "program": "dft", "known_error": "On oxides and halides that come out as metals without a U in our tests, it told rightly whether a magnet has a net moment or is an antiferromagnet in 25 of 44, and gave moments to 32 of 38 that have no magnetic order. Its competing phases and elements may have used any of our builds. Put on one zero, their energies agreed within 0.13 meV per atom in nine of ten, but about one magnetic run in fifty ended in another state."}, "notes": ["The moments are spins alone, and a site's is that within a sphere whose radius is about 0.4 of its atom's shortest bond. That holds only a third to three quarters of a 4d or 5d ion's spin.", "The polarisation is averaged over about 0.1 eV.", "Without a U, r²SCAN can turn an insulating oxide or halide with moments into a metal.", "r²SCAN can give a metal moments that are too large, or that the real one lacks, and can choose the wrong order."], "caution": "Some of these results are doubtful; see the notes after them.", "structure": {"cell": {"a": 4.951, "c": 4.192}, "sites": [["Cr", "1a", 0, 0, 0], ["Rh", "2d", "1/3", "2/3", 0.5], ["O", "6k", 0.3314, 0, 0.2442]], "relaxed_in": "r²SCAN", "starting_structure": "a calculated one from the Alexandria database"}, "values": {"magnetic_order": "ferrimagnetic", "kind_of_order_is_decided_in_this_method": true, "net_moment_μB_per_formula_unit": 0.0, "site_moments_μB": {"Cr": 1.92, "Rh": -0.45, "O": -0.2}, "spin_polarisation_at_fermi_level_percent": 100, "whole_band_gap_of_the_insulating_spin_eV": 1.36, "list_of_orders": [{"order": "parallel spins on Cr with Rh opposed", "energy_meV_per_magnetic_atom": 0}, {"order": "spins opposed in none of the Cr–Cr pairs at 4.19 Å and 1/3 at 4.95 Å (0.3 μB on Rh)", "energy_meV_per_magnetic_atom": 97}, {"order": "spins opposed in none of the Cr–Cr pairs at 4.19 Å and 2/3 at 4.95 Å (0.1 μB on Rh)", "energy_meV_per_magnetic_atom": 186}, {"order": "spins opposed in all of the Cr–Cr pairs at 4.19 Å and none at 4.95 Å (0.2 μB on Rh)", "energy_meV_per_magnetic_atom": 190}]}, "ground_state": {"method": "r²SCAN", "program": "dft", "energy_above_hull_meV_per_atom": 125}, "notes_on_the_results": {"notes": ["By their coarse meshes of k-points, the list's energies can be several meV off.", "The crystal lies 125 meV per atom above another structure of this formula, one built by analogy with a form of Rh₂MoO₆, in space group P4_2/mnm.", "This is the lowest state found from 20 collinear starts. The list's distances and energies, per Cr, are from rougher runs with fewer k-points, on the structure relaxed from parallel spins. With the two compared states relaxed and with the full k-points, the best other state of short period whose large spins aren't parallel (spins opposed in all of the pairs at 4.19 Å and none at 4.95 Å) lies 176 meV per Cr higher. An order that turns over less often, as with two layers up and two down, or unevenly, as with one spin in four, lies closer to parallel spins, at +93 meV per Cr with the full k-points, but isn't counted as the best other state. The list leaves out further states, from +195 up.", "It is a half-metal, with its gap in the spin of the negative moments.", "The ground state leaves out spin–orbit coupling, which is strong on Rh, and can change or remove the moments, and with them the order and any gap."]}}